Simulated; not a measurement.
{"material": "amorphous SiO₂/largely crystalline HfO₂ with an oxide layer of 50% Tb and 50% Ti", "family": "dipole layers between amorphous silica and largely crystalline hafnia", "design": {"dopant": "Tb", "codopant": "Ti", "share": 50}, "added_cations_1e14_per_cm2": {"Tb": 3.63, "Ti": 3.63}, "method": "Learned potentials made this structure. NEP89 quenched the two films, and PET-MAD relaxed them, and then, with every mass set to 25 u, melted the middle of the stack at 5000 K, held it at 3200 K for 4.5 ps, cooled it to 1400 K in 9 ps and then to 100 K, and relaxed it. r²SCAN in our DFT code at 500 eV (PAW, Γ point, dipole correction) then relaxed it for up to 12 steps, towards 0.12 eV/Å. Atoms tagged 0 stayed where the potentials put them, and those tagged 2 moved as one body. The undoped stacks' and crystalline oxides' values were calculated beforehand in our DFT code, with the same PAW files. A threshold shift is the vacuum step of a blank, which is the same stack with a layer of HfO₂, less this stack's. The learned potential is poor for open 4f shells, so it melted Y in place of Tb, and only the DFT relaxation tells the two apart. There Tb is trivalent, with its 4f electrons held in the core, so their levels are left out of the gap.", "check_against_measurements": "This method missed its check: for six elements, differences between mean shifts were 0.32 V off, where 0.25 was allowed and predicting no change gives 0.44. That supports a large change's direction, and not its size. The other quantities are unchecked. No measured shift was compared for Tb. Measured with Ti alone, in other stacks: about +0.25 V for 1 nm of its oxide (Maeng et al., Applied Physics Letters 96, 082905, 2010).", "limits": "There is no silicon channel, gate metal or fixed charge, and the layer was put at the interface by hand. The potentials have no explicit long-range electrostatics. PET-MAD's energies favour large dipoles more than r²SCAN's do, so it probably exaggerates differences between layers. The slab's free faces can set its gap. The melt's height is fixed by an assumed volume for each oxide, which the added thickness mostly repeats.", "note": "This is one small glass. Its step scatters from glass to glass by 0.6 to 1.2 V, depending on the layer, so only the mean of many is a prediction. A state's shares are as our DFT code divides it among the atoms, and another division would give other shares.", "caution": "Some of these results are doubtful; see the notes after them.", "zero_of_the_shifts": "The blank only adds HfO₂ to HfO₂, which should shift nothing, yet its vacuum step lies 0.26 ± 0.05 V from that of the stack with no layer, for an unknown cause. So the zero of these shifts is unsure by about that much, and those from the blank were mostly more negative than the measured ones. This layer's mean shift is negative from the blank and positive from the stack with no layer, so the calculation doesn't show which way it moves a threshold.", "threshold_shift_of_all_cells_V": {"mean": -0.234, "standard_error": 0.068, "cells": 128, "mean_from_the_stack_with_no_layer": 0.031}, "r2SCAN": {"vacuum_step_hafnia_less_silica_eV": -0.322, "slab_gap_eV": 3.033, "highest_filled_state_shares": {"O": 0.95, "Si": 0.0, "Hf": 0.04, "Ti": 0.0, "Tb": 0.0}, "lowest_empty_state_shares": {"O": 0.21, "Si": 0.01, "Hf": 0.0, "Ti": 0.78, "Tb": 0.0}, "threshold_shift_V": -0.968, "largest_force_left_eV_per_angstrom": 0.175, "dopants": {"Tb": {"effective_coordination_number": 5.36, "oxygen_bond_angstrom": 2.26, "share_of_its_oxygens_on_Si": 0.41, "share_of_its_oxygens_on_Hf": 0.59}, "Ti": {"effective_coordination_number": 4.42, "oxygen_bond_angstrom": 1.861, "share_of_its_oxygens_on_Si": 0.44, "share_of_its_oxygens_on_Hf": 0.31}}, "Si_O_Si_bridges": 41, "oxygens_on_one_Si": 14, "O_O_bonds": 0}, "structure_from_the_learned_potentials": {"cell_angstrom": [10.5, 10.5, 29.0], "elements": "O O O Si O Si Si Si Si O O O Si O O Si O O Si O Si O O Si O Si O Si O Si O O O O O Si O O Si O Si O O O O O O Si O O O O O O O Si O Si Si Si Si O Si O O O O O Si O O O O Hf O Hf Hf O O O O O O O O O Hf Hf O O O Hf O Hf O O O O Hf O Hf O O O Hf O Hf Hf O O O O Hf Hf Hf O Hf Hf O Hf O O O Hf Hf Hf O O O Hf O Hf O O O O O O O O Hf O O O O Ti O Tb O Ti O O Ti Tb O O O O O O Ti Tb O O O Tb", "tags": "1010011110010111110000110000100011111101010100100001000111101011010101002212212212222111212111222221221121112122122111121111221212211121211112221111111111111111111111", "positions_angstrom": [[2.95, 5.16, 10.202], [8.64, 5.703, 7.63], [2.285, 9.81, 9.246], [5.654, 4.928, 6.82], [6.681, 10.021, 8.93], [6.249, 1.066, 9.18], [1.512, 6.76, 15.037], [1.775, 8.149, 12.358], [1.64, 4.831, 9.368], [6.353, 4.644, 8.267], [8.553, 8.902, 7.512], [8.713, 10.254, 12.653], [1.719, 0.686, 8.611], [9.347, 6.694, 17.615], [8.446, 5.308, 15.424], [9.878, 9.789, 11.609], [5.109, 1.542, 10.229], [1.336, 2.72, 12.253], [2.967, 1.622, 6.042], [2.766, 3.223, 5.731], [8.082, 9.222, 9.009], [2.188, 3.916, 8.1], [7.337, 7.974, 9.851], [1.827, 1.342, 11.42], [8.873, 7.211, 5.483], [7.969, 4.474, 8.477], [9.904, 9.843, 5.471], [2.728, 4.519, 6.685], [0.634, 0.321, 11.72], [0.227, 0.651, 6.012], [0.451, 7.987, 6.853], [4.494, 1.259, 5.549], [9.262, 2.557, 11.54], [9.271, 9.71, 10.052], [8.134, 4.338, 10.051], [3.018, 8.364, 9.438], [1.599, 1.709, 9.85], [4.632, 8.288, 9.489], [8.563, 2.838, 6.089], [4.178, 3.381, 12.298], [8.208, 5.837, 6.06], [7.631, 1.719, 9.728], [2.876, 1.287, 7.636], [6.481, 3.135, 11.587], [8.455, 3.114, 7.703], [5.592, 3.574, 5.955], [1.839, 6.906, 13.419], [9.53, 8.482, 6.299], [0.432, 0.506, 7.628], [6.58, 5.996, 6.012], [1.726, 0.815, 5.35], [5.682, 6.551, 11.231], [4.114, 5.325, 6.946], [0.811, 6.047, 8.639], [7.326, 1.817, 5.674], [9.041, 6.729, 16.004], [5.467, 9.117, 11.741], [5.007, 2.035, 11.829], [5.837, 8.003, 10.576], [1.43, 6.865, 7.387], [7.871, 2.888, 10.803], [1.761, 5.754, 6.236], [0.026, 3.586, 11.697], [0.457, 4.209, 10.296], [8.563, 4.352, 5.404], [2.671, 9.301, 13.122], [5.712, 1.647, 7.788], [2.435, 7.852, 10.884], [5.797, 2.002, 6.217], [10.394, 6.914, 15.15], [2.737, 7.598, 8.017], [9.898, 2.016, 5.708], [8.174, 2.909, 21.837], [9.647, 9.908, 23.221], [3.856, 3.256, 18.581], [9.649, 2.908, 23.221], [1.81, 8.158, 22.118], [6.887, 8.195, 20.024], [0.443, 4.656, 23.589], [2.923, 6.408, 21.834], [9.391, 9.913, 18.014], [5.644, 6.41, 21.64], [8.502, 1.159, 23.65], [3.251, 4.658, 23.648], [8.172, 6.411, 21.837], [8.011, 8.006, 15.89], [8.141, 1.063, 18.386], [2.802, 4.644, 17.383], [0.442, 8.159, 23.592], [9.445, 2.385, 17.557], [5.643, 9.908, 21.64], [5.399, 9.865, 19.571], [1.996, 9.821, 18.178], [5.586, 6.531, 19.396], [0.397, 2.907, 21.633], [5.691, 1.158, 23.596], [2.925, 2.908, 21.833], [8.503, 8.16, 23.65], [4.397, 2.907, 23.224], [0.298, 3.274, 15.0], [7.06, 1.16, 22.125], [3.25, 1.159, 23.647], [3.958, 3.686, 15.931], [1.651, 1.084, 16.429], [7.062, 4.659, 22.123], [6.838, 1.099, 20.009], [0.178, 6.233, 19.502], [2.792, 7.876, 18.196], [0.394, 9.907, 21.634], [6.32, 4.668, 19.851], [0.395, 6.409, 21.635], [8.504, 4.661, 23.649], [6.135, 8.886, 16.221], [7.058, 8.16, 22.127], [1.812, 4.657, 22.118], [1.545, 1.201, 19.922], [2.784, 1.437, 18.273], [8.23, 8.23, 18.389], [4.017, 6.041, 18.229], [4.394, 9.908, 23.224], [1.591, 8.078, 19.946], [9.536, 1.218, 19.821], [6.595, 2.366, 17.771], [0.36, 9.87, 19.52], [1.811, 1.159, 22.117], [9.648, 6.409, 23.221], [3.608, 1.326, 14.462], [5.692, 4.658, 23.594], [9.727, 0.673, 15.171], [4.395, 6.407, 23.224], [5.646, 2.908, 21.639], [0.114, 3.049, 19.519], [1.491, 4.63, 20.054], [2.078, 5.29, 15.449], [3.25, 8.158, 23.646], [4.245, 0.773, 17.023], [0.442, 1.159, 23.589], [6.797, 9.877, 17.973], [9.478, 4.633, 19.502], [8.075, 2.621, 14.25], [5.574, 2.8, 19.464], [2.922, 9.909, 21.834], [8.171, 9.909, 21.837], [5.69, 8.158, 23.599], [4.286, 8.206, 19.661], [4.491, 10.033, 12.959], [10.004, 4.614, 12.831], [4.949, 4.756, 10.652], [5.706, 1.042, 12.906], [0.11, 1.913, 16.234], [6.502, 7.208, 17.743], [3.362, 0.995, 11.818], [9.22, 4.033, 14.397], [2.973, 9.973, 15.638], [9.621, 8.08, 19.799], [6.982, 0.217, 15.408], [1.414, 3.116, 17.835], [4.976, 9.257, 14.55], [4.362, 8.729, 17.086], [4.291, 0.994, 19.668], [8.246, 0.723, 14.189], [2.733, 3.3, 14.151], [1.507, 6.255, 17.962], [0.17, 8.438, 12.086], [2.169, 7.913, 15.971], [5.393, 2.01, 15.79]]}, "structure_after_r2SCAN": {"cell_angstrom": [10.5, 10.5, 29.0], "elements": "O O O Si O Si Si Si Si O O O Si O O Si O O Si O Si O O Si O Si O Si O Si O O O O O Si O O Si O Si O O O O O O Si O O O O O O O Si O Si Si Si Si O Si O O O O O Si O O O O Hf O Hf Hf O O O O O O O O O Hf Hf O O O Hf O Hf O O O O Hf O Hf O O O Hf O Hf Hf O O O O Hf Hf Hf O Hf Hf O Hf O O O Hf Hf Hf O O O Hf O Hf O O O O O O O O Hf O O O O Ti O Tb O Ti O O Ti Tb O O O O O O Ti Tb O O O Tb", "tags": "1010011110010111110000110000100011111101010100100001000111101011010101002212212212222111212111222221221121112122122111121111221212211121211112221111111111111111111111", "positions_angstrom": [[2.972, 5.125, 10.198], [8.64, 5.703, 7.63], [2.314, 9.812, 9.237], [5.654, 4.928, 6.82], [6.681, 10.021, 8.93], [6.266, 1.061, 9.173], [1.606, 6.207, 14.815], [1.822, 7.898, 12.285], [1.651, 4.834, 9.362], [6.353, 4.644, 8.267], [8.553, 8.902, 7.512], [8.724, 9.92, 12.549], [1.719, 0.686, 8.611], [9.46, 6.132, 17.421], [8.363, 4.832, 15.332], [9.934, 9.571, 11.533], [5.203, 1.531, 10.31], [1.37, 2.59, 12.209], [2.967, 1.622, 6.042], [2.766, 3.223, 5.731], [8.082, 9.222, 9.009], [2.188, 3.916, 8.1], [7.349, 7.958, 9.815], [1.801, 1.18, 11.386], [8.873, 7.211, 5.483], [7.969, 4.474, 8.477], [9.904, 9.843, 5.471], [2.728, 4.519, 6.685], [0.608, 0.17, 11.712], [0.227, 0.651, 6.012], [0.451, 7.987, 6.853], [4.494, 1.259, 5.549], [9.396, 2.397, 11.385], [9.339, 9.627, 9.983], [8.197, 4.315, 10.039], [3.064, 8.367, 9.407], [1.538, 1.671, 9.853], [4.674, 8.28, 9.407], [8.563, 2.838, 6.089], [4.349, 3.186, 12.378], [8.208, 5.837, 6.06], [7.665, 1.71, 9.662], [2.876, 1.287, 7.636], [6.693, 3.094, 11.645], [8.455, 3.114, 7.703], [5.592, 3.574, 5.955], [1.871, 6.548, 13.215], [9.53, 8.482, 6.299], [0.432, 0.506, 7.628], [6.58, 5.996, 6.012], [1.726, 0.815, 5.35], [5.676, 6.545, 11.187], [4.114, 5.325, 6.946], [0.811, 6.047, 8.639], [7.326, 1.817, 5.674], [9.117, 6.198, 15.829], [5.505, 9.158, 11.626], [5.393, 2.022, 11.895], [5.851, 8.006, 10.535], [1.43, 6.865, 7.387], [8.009, 2.839, 10.736], [1.761, 5.754, 6.236], [0.095, 3.474, 11.656], [0.501, 4.197, 10.301], [8.563, 4.352, 5.404], [2.686, 8.996, 13.126], [5.712, 1.647, 7.788], [2.501, 7.756, 10.804], [5.797, 2.002, 6.217], [10.476, 6.185, 14.963], [2.737, 7.598, 8.017], [9.898, 2.016, 5.708], [8.302, 2.316, 21.574], [9.775, 9.314, 22.958], [3.952, 2.704, 18.413], [9.777, 2.315, 22.958], [1.938, 7.564, 21.855], [7.002, 7.608, 19.77], [0.571, 4.063, 23.326], [3.051, 5.814, 21.571], [9.518, 9.349, 17.761], [5.772, 5.816, 21.377], [8.63, 0.566, 23.387], [3.379, 4.065, 23.385], [8.3, 5.818, 21.574], [8.178, 7.528, 15.697], [8.267, 0.493, 18.139], [2.905, 4.081, 17.228], [0.57, 7.565, 23.329], [9.57, 1.866, 17.388], [5.771, 9.315, 21.377], [5.506, 9.3, 19.325], [2.094, 9.304, 17.834], [5.713, 5.964, 19.131], [0.525, 2.314, 21.37], [5.819, 0.564, 23.334], [3.053, 2.315, 21.57], [8.631, 7.567, 23.387], [4.525, 2.314, 22.961], [0.359, 2.893, 14.895], [7.188, 0.566, 21.862], [3.378, 0.566, 23.384], [4.063, 3.089, 15.815], [1.922, 0.752, 16.009], [7.19, 4.066, 21.86], [6.958, 0.515, 19.751], [0.272, 5.658, 19.259], [2.898, 7.292, 17.953], [0.522, 9.314, 21.371], [6.431, 4.093, 19.588], [0.523, 5.815, 21.372], [8.632, 4.067, 23.386], [6.243, 8.363, 15.988], [7.186, 7.566, 21.864], [1.94, 4.063, 21.855], [1.669, 0.623, 19.653], [2.942, 0.881, 18.033], [8.345, 7.685, 18.167], [4.128, 5.484, 17.984], [4.522, 9.314, 22.961], [1.719, 7.53, 19.665], [9.649, 0.61, 19.591], [6.742, 1.826, 17.555], [0.475, 9.313, 19.254], [1.939, 0.565, 21.854], [9.776, 5.815, 22.958], [3.864, 0.718, 14.296], [5.82, 4.064, 23.331], [9.901, 0.232, 15.039], [4.523, 5.813, 22.961], [5.774, 2.314, 21.376], [0.216, 2.467, 19.292], [1.627, 4.044, 19.766], [2.284, 4.77, 15.179], [3.378, 7.565, 23.383], [4.44, 0.192, 16.845], [0.57, 0.566, 23.326], [6.912, 9.305, 17.751], [9.591, 4.062, 19.311], [8.151, 2.203, 14.183], [5.697, 2.229, 19.233], [3.05, 9.315, 21.571], [8.299, 9.316, 21.574], [5.818, 7.565, 23.336], [4.407, 7.635, 19.405], [4.468, 9.944, 12.954], [9.956, 4.398, 12.802], [4.936, 4.706, 10.729], [5.91, 0.928, 12.929], [0.296, 1.492, 16.073], [6.631, 6.641, 17.486], [3.265, 0.784, 11.829], [9.261, 3.636, 14.329], [3.063, 9.389, 15.498], [9.745, 7.528, 19.568], [7.169, -0.274, 15.318], [1.504, 2.531, 17.599], [5.092, 8.879, 14.365], [4.474, 8.115, 16.838], [4.397, 0.424, 19.451], [8.383, 0.323, 14.12], [2.803, 2.72, 14.094], [1.606, 5.675, 17.716], [0.231, 8.217, 11.971], [2.196, 7.353, 15.787], [5.603, 1.499, 15.595]]}, "notes_on_the_results": {"known_limit": "Where our DFT code holds a lanthanide's 4f shell in the core, it uses pslibrary's PAW files with an added f projector. That projector was set by agreement with VASP, so a repeat in VASP isn't wholly independent. "}, "run_times": ["melt and quench of 2 cells with the learned potential PET-MAD, 64 runs (166 atoms): 2,041 to 7,983 s each on 4 vCPUs (AMD EPYC, Intel Xeon).", "r²SCAN relaxation in our DFT code, 128 runs (166 atoms): 125 to 1,268 s each on 16 vCPUs (AMD EPYC, Intel Xeon).", "HSE06 single point in our DFT code, 4 runs (166 atoms): 578 to 921 s each on 16 vCPUs (AMD EPYC, Intel Xeon)."]}